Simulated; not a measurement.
{"material": "Al0.67Sc0.33N with Mg on 6.25% of the cation sites and compensating vacancies on 2.08% of the N sites, stress-free", "series": ["Wurtzites with 3 Mg on cation sites and 1 anion vacancy, in a cell of 48 formula units, stress-free: the host changes", "Al0.67Sc0.33N with 3 X on cation sites and 1 anion vacancy, in a cell of 48 formula units, stress-free: the element X changes", "Al0.67Sc0.33N with 3n Mg on cation sites and n anion vacancies, in a cell of 48 formula units, stress-free: the number n changes"], "method": "Plane-wave PAW DFT in our DFT code, with static nuclei, in a neutral periodic cell of 48 formula units, Al29Sc16Mg3N47. Structures were searched with the learned potential PET-MAD, which also proposed the steps, and relaxed on r²SCAN+rVV10's forces at the k-point (¼, ¼, ¼). Values in r²SCAN, PBEsol and LDA are each relaxed again in that functional, on its own lattice, and HSE06's are single points on the r²SCAN+rVV10 structures. Energies, gaps and charges are taken on four k-points that include Γ, after a search for lower electronic states, which also tries spin in the main method, and in the others if the gap is narrow. A gap is between the last filled and the first empty level there, a defect's included. The smooth cutoff is centred at 570 eV, or 510 eV in HSE06. The cell's size and c/a are free, and it keeps its hexagonal or cubic shape. The cations are in one fixed quasi-random arrangement. Coordinations are Hoppe's effective ones, with their weighted bond lengths. PET-MAD tried each compensating vacancy or guest anion on each site in turn, separately in each stress-free phase. The layered structure is the wurtzite's own cell, relaxed with each column's mean buckling held at zero, so it needn't be a minimum. Rock salt and zinc blende have a quasi-random arrangement of their own. Two cells' levels are lined up by the mean electrostatic potential at their N atoms. There is no vibrational, surface or interface energy.", "known_errors": ["The checks against measurements give mean differences, for r²SCAN+rVV10 unless another method is named. Our marks were set beforehand. A value's is in brackets, and changes between compositions or stresses have to be within 50% of their size, with 80% going the right way.", "The lattice constant a, against AlScN and GaScN films: 0.8% off on 13 values (mark 1%); the changes are 31% off; 9 of 9 go the right way. This met our marks.", "The ratio c/a, against AlScN, AlBN, GaScN and ZnMgO films: 0.9% off on 20 values (mark 1.5%); the changes are 33% off; 12 of 12 go the right way. This met our marks.", "The HSE06 gap, against AlScN, AlBN, AlYN and ZnMgO films: 12% off on 13 values (mark 10%); the changes are 39% off; 7 of 8 go the right way. This missed our marks.", "The dopant's share past which rock salt is lower than wurtzite, against where it first appears in films: 33% off on 4 values (mark 25%). This missed our marks. It's 49% against 35 to 40% in AlScN, 37% against 58% in ZnMgO, and 19% against 30% in AlCrN.", "Other dopants weren't checked, nor the effects of vacancies or strain.", "VASP's r²SCAN+rVV10 differs by 1% on 7 energies (of 339 meV per formula unit on average).", "In undoped crystals, on 33 energies (of 350 meV per formula unit on average), the differences from the RPA are 3% for r²SCAN+rVV10, 5% for r²SCAN, 9% for PBEsol, 6% for LDA and 4% for HSE06.", "A doped cell's stress-free phases are searched twice, the second time harder. So a lower form may remain.", "Another quasi-random arrangement of the dopants changed 36 energies between phases by 5% on average, and 27 meV per formula unit at most."], "energy_over_the_wurtzite_phase_meV_per_formula_unit": {"layered hexagonal (held flat)": {"r²SCAN+rVV10": 61.0, "r²SCAN": 71.2, "PBEsol": 28.9, "LDA": 19.3, "HSE06": 61.3, "methods_agree_on_the_sign": "yes"}, "rock salt": {"r²SCAN+rVV10": 56.2, "r²SCAN": 100.0, "PBEsol": -8.7, "LDA": -33.0, "HSE06": 68.4, "methods_agree_on_the_sign": "no"}, "zinc blende": {"r²SCAN+rVV10": 131.7, "r²SCAN": 129.2, "PBEsol": 126.8, "LDA": 132.6, "HSE06": 134.1, "methods_agree_on_the_sign": "yes"}}, "lowest_of_these": {"r²SCAN+rVV10": "wurtzite", "r²SCAN": "wurtzite", "PBEsol": "rock salt", "LDA": "rock salt", "HSE06": "wurtzite"}, "changes": {"from": "AlN with Sc on 33.3% of the cation sites, stress-free", "the layered hexagonal (held flat) phase's energy over the wurtzite phase's, in meV per formula unit": {"r²SCAN+rVV10": -14.6, "r²SCAN": -15.1, "PBEsol": -11.8, "LDA": -11.7, "HSE06": -12.8, "methods_agree_on_the_sign": "yes"}, "the rock salt phase's energy over the wurtzite phase's, in meV per formula unit": {"r²SCAN+rVV10": -45.7, "r²SCAN": -47.4, "PBEsol": -35.1, "LDA": -36.3, "HSE06": -40.6, "methods_agree_on_the_sign": "yes"}, "the zinc blende phase's energy over the wurtzite phase's, in meV per formula unit": {"r²SCAN+rVV10": 28.1, "r²SCAN": 27.1, "PBEsol": 27.9, "LDA": 29.4, "HSE06": 27.2, "methods_agree_on_the_sign": "yes"}, "the wurtzite phase's gap, in eV": {"r²SCAN+rVV10": -1.85, "r²SCAN": -1.83, "PBEsol": -1.69, "LDA": -1.64, "HSE06": -2.09, "methods_agree_on_the_sign": "yes"}, "the wurtzite phase's last filled and first empty levels, in eV": {"HSE06": [0.13, -1.96]}}, "phases": {"wurtzite": {"search": "PET-MAD relaxed 91 starts, of which 91 kept this phase, and r²SCAN+rVV10 refined 6.", "r²SCAN+rVV10": {"a_A": 3.29, "c_A": 4.981, "c_over_a": 1.514, "mean_u": 0.4007, "least_and_most_buckling_of_a_column_A": [0.02, 0.66], "volume_per_cation_site_A3": 23.34, "by_element": {"Al": {"coordination": 3.9, "bond_A": 1.905, "bader_charge_e": 2.49}, "Sc": {"coordination": 3.9, "bond_A": 2.075, "bader_charge_e": 1.88}, "Mg": {"coordination": 3.6, "bond_A": 2.038, "bader_charge_e": 1.67}, "N": {"coordination": 3.8, "bond_A": 1.952, "bader_charge_e": -2.28}}}, "r²SCAN": {"a_A": 3.291, "c_A": 5.002}, "PBEsol": {"a_A": 3.297, "c_A": 4.954}, "LDA": {"a_A": 3.274, "c_A": 4.893}, "gap_eV": {"r²SCAN+rVV10": 1.85, "r²SCAN": 1.92, "PBEsol": 1.5, "LDA": 1.5, "HSE06": 2.49}, "lowest_sites_found": [{"what": "anion vacancy", "bonded_sites": ["Al", "Mg", "Mg", "Sc"], "nearest_dopant_A": 1.9}]}, "layered hexagonal (held flat)": {"r²SCAN+rVV10": {"a_A": 3.455, "c_A": 4.281, "c_over_a": 1.239, "mean_u": 0.5, "least_and_most_buckling_of_a_column_A": [0.0, 0.0], "volume_per_cation_site_A3": 22.13, "by_element": {"Al": {"coordination": 4.5, "bond_A": 1.978, "bader_charge_e": 2.5}, "Sc": {"coordination": 4.7, "bond_A": 2.104, "bader_charge_e": 1.87}, "Mg": {"coordination": 4.2, "bond_A": 2.075, "bader_charge_e": 1.68}, "N": {"coordination": 4.6, "bond_A": 2.02, "bader_charge_e": -2.29}}}, "r²SCAN": {"a_A": 3.461, "c_A": 4.288}, "PBEsol": {"a_A": 3.46, "c_A": 4.27}, "LDA": {"a_A": 3.432, "c_A": 4.23}, "gap_eV": {"r²SCAN+rVV10": 0.63, "r²SCAN": 0.7, "PBEsol": 0.39, "LDA": 0.38, "HSE06": 1.22}, "last_filled_and_first_empty_levels'_shifts_from_the_wurtzite_phase_eV": {"HSE06": [1.1, -0.17]}}, "rock salt": {"search": "PET-MAD relaxed 91 starts, of which 91 kept this phase, and r²SCAN+rVV10 refined 18.", "r²SCAN+rVV10": {"a_A": 4.234, "volume_per_cation_site_A3": 18.98, "by_element": {"Al": {"coordination": 5.7, "bond_A": 2.062, "bader_charge_e": 2.52}, "Sc": {"coordination": 5.8, "bond_A": 2.165, "bader_charge_e": 1.89}, "Mg": {"coordination": 5.5, "bond_A": 2.151, "bader_charge_e": 1.71}, "N": {"coordination": 5.7, "bond_A": 2.097, "bader_charge_e": -2.3}}}, "r²SCAN": {"a_A": 4.241}, "PBEsol": {"a_A": 4.233}, "LDA": {"a_A": 4.196}, "gap_eV": {"r²SCAN+rVV10": 1.17, "r²SCAN": 1.24, "PBEsol": 0.76, "LDA": 0.78, "HSE06": 1.76}, "last_filled_and_first_empty_levels'_shifts_from_the_wurtzite_phase_eV": {"HSE06": [1.04, 0.31]}, "lowest_sites_found": [{"what": "anion vacancy", "bonded_sites": ["Al", "Al", "Al", "Al", "Mg", "Sc"], "nearest_dopant_A": 2.1}]}, "zinc blende": {"search": "PET-MAD relaxed 91 starts, of which 91 kept this phase, and r²SCAN+rVV10 refined 10.", "r²SCAN+rVV10": {"a_A": 4.564, "volume_per_cation_site_A3": 23.76, "by_element": {"Al": {"coordination": 3.9, "bond_A": 1.904, "bader_charge_e": 2.47}, "Sc": {"coordination": 4.0, "bond_A": 2.075, "bader_charge_e": 1.86}, "Mg": {"coordination": 3.6, "bond_A": 2.051, "bader_charge_e": 1.67}, "N": {"coordination": 3.8, "bond_A": 1.952, "bader_charge_e": -2.27}}}, "r²SCAN": {"a_A": 4.571}, "PBEsol": {"a_A": 4.565}, "LDA": {"a_A": 4.527}, "gap_eV": {"r²SCAN+rVV10": 1.79, "r²SCAN": 1.86, "PBEsol": 1.46, "LDA": 1.49, "HSE06": 2.48}, "last_filled_and_first_empty_levels'_shifts_from_the_wurtzite_phase_eV": {"HSE06": [0.03, 0.03]}, "lowest_sites_found": [{"what": "anion vacancy", "bonded_sites": ["Al", "Al", "Al", "Mg"], "nearest_dopant_A": 2.0}]}}, "r²SCAN+rVV10_structure_of_the_wurtzite_phase": {"cell_A": [[9.869, 0.0, 0.0], [0.0, 11.395, 0.0], [0.0, 0.0, 9.962]], "fractional_positions": {"Al": "0.0041 0.0048 0.0037; 0.1683 0.2453 0.0032; 0.0033 0.1591 0.2568; 0.9950 0.0052 0.5056; 0.1533 0.2549 0.5038; 0.9968 0.1663 0.7521; 0.1654 0.4130 0.7540; 0.1595 0.9235 0.2570; 0.9965 0.4997 0.5156; 0.9989 0.6715 0.7451; 0.1625 0.9212 0.7502; 0.3333 0.1709 0.2649; 0.5066 0.4087 0.2613; 0.5111 0.2487 0.5025; 0.3359 0.4949 0.0091; 0.5008 0.7543 0.0000; 0.5098 0.9216 0.2597; 0.5136 0.7532 0.5062; 0.5013 0.9149 0.7461; 0.8388 0.2062 0.0177; 0.6657 0.1603 0.2612; 0.6736 0.9975 0.5078; 0.8334 0.2405 0.5076; 0.6754 0.1613 0.7487; 0.8355 0.9227 0.2589; 0.6695 0.5080 0.5100; 0.8327 0.7518 0.5088; 0.6716 0.6772 0.7542; 0.8405 0.9232 0.7481", "Sc": "0.1554 0.4109 0.2351; 0.9969 0.4968 0.9686; 0.1678 0.7550 0.9980; 0.1596 0.7535 0.4929; 0.3305 0.0017 0.0082; 0.5006 0.2523 0.0022; 0.3357 0.9998 0.4839; 0.3300 0.1660 0.7340; 0.5020 0.4166 0.7395; 0.3412 0.6730 0.2419; 0.3300 0.4943 0.4843; 0.3374 0.6669 0.7441; 0.6651 0.9957 0.9929; 0.8283 0.4097 0.2620; 0.8382 0.7612 0.9935; 0.6714 0.6718 0.2465", "Mg": "0.9936 0.6672 0.2518; 0.8298 0.4099 0.7000; 0.6342 0.5174 0.0008", "N": "0.9987 0.0028 0.1954; 0.1663 0.2311 0.1945; 0.9962 0.1664 0.4457; 0.1412 0.4124 0.4443; 0.0026 0.0054 0.6949; 0.1465 0.2564 0.6938; 0.0040 0.1705 0.9460; 0.1778 0.4087 0.9536; 0.9816 0.4958 0.1727; 0.1666 0.7648 0.2092; 0.9841 0.6569 0.4645; 0.1484 0.9288 0.4438; 0.0065 0.5029 0.7165; 0.1579 0.7590 0.7074; 0.0029 0.6664 0.9353; 0.1559 0.9291 0.9410; 0.3372 0.0045 0.2286; 0.5023 0.2446 0.2158; 0.3305 0.1872 0.4594; 0.5198 0.4112 0.4557; 0.3328 0.9866 0.6956; 0.5183 0.2388 0.6925; 0.3246 0.1708 0.9435; 0.4850 0.4180 0.9431; 0.3448 0.4876 0.2075; 0.5054 0.7709 0.1884; 0.3498 0.6755 0.4567; 0.5214 0.9121 0.4482; 0.3174 0.4917 0.6904; 0.5154 0.7574 0.6941; 0.3454 0.6577 0.9649; 0.4922 0.9082 0.9353; 0.6693 0.0035 0.2043; 0.8344 0.2318 0.1979; 0.6710 0.1613 0.4504; 0.8315 0.4124 0.4785; 0.6694 0.9978 0.7019; 0.8350 0.2325 0.6951; 0.6798 0.1724 0.9395; 0.6581 0.4907 0.1994; 0.8346 0.7700 0.1980; 0.6722 0.6687 0.4565; 0.8363 0.9190 0.4532; 0.6692 0.5192 0.7014; 0.8364 0.7584 0.7037; 0.6601 0.6816 0.9444; 0.8490 0.9354 0.9364"}}, "run_times": ["one phase's search with PET-MAD, and its r²SCAN+rVV10 relaxations in our DFT code, 6 runs (95 atoms): 374 to 1,024 s each on 8 vCPUs (Intel Xeon).", "one route's r²SCAN+rVV10 relaxations and elastic bands in our DFT code, with starts and steps from PET-MAD (95 atoms): 1,112 s on 8 vCPUs (Intel Xeon).", "r²SCAN+rVV10 single points in our DFT code, with a search for lower electronic states and Bader charges (95 atoms): 1,779 s on 8 vCPUs (Intel Xeon).", "the phases, bands and saddle relaxed again in r²SCAN, in our DFT code, with steps from PET-MAD (95 atoms): 585 s on 8 vCPUs (Intel Xeon).", "r²SCAN single points in our DFT code, with a search for lower electronic states (95 atoms): 483 s on 8 vCPUs (Intel Xeon).", "the phases, bands and saddle relaxed again in PBEsol, in our DFT code, with steps from PET-MAD (95 atoms): 1,468 s on 8 vCPUs (Intel Xeon).", "PBEsol single points in our DFT code, with a search for lower electronic states (95 atoms): 354 s on 8 vCPUs (Intel Xeon).", "the phases, bands and saddle relaxed again in LDA, in our DFT code, with steps from PET-MAD (95 atoms): 679 s on 8 vCPUs (Intel Xeon).", "LDA single points in our DFT code, with a search for lower electronic states (95 atoms): 488 s on 8 vCPUs (Intel Xeon).", "HSE06 single points in our DFT code, with a search for lower electronic states (95 atoms): 98 s on one H100."]}